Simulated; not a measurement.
{"formula": "Sc2Fe3Rh", "space_group": "P6_3/mmc", "property": "Bader charges", "method": {"name": "r²SCAN, with Bader's analysis of the density", "program": "our DFT code", "known_error": "In our tests on over 100 crystals, our DFT code's and VASP's mean charges of an element differed by 0.01 e in the median, and by about 0.3 e at most, in perchlorates, where our DFT code's match a calculation with all the electrons."}, "notes": ["A Bader charge is not an oxidation state: in a salt it's usually smaller, and in an alloy it also counts how the atoms share the space.", "Our own script averages the atoms' charges, and gives any maximum of the density on a bond between two like atoms of a non-metal or metalloid to those atoms.", "Electrons between the atoms, as in an electride, count as an atom's unless the density has a maximum there.", "The remaining notes are on the crystal's structure and ground state.", "r²SCAN puts the magnetic metals Cr, Fe and Co too low in energy beside many of their compounds, so one that has been made can seem unstable, most of all where that element is among its competing phases.", "r²SCAN can give a metal moments that are too large, or that the real one lacks, and can choose the wrong order."], "values": {"mean_charges_e": {"Sc": 1.48, "Fe": -0.45, "Rh": -1.6}, "mean_basin_volumes_Å3": {"Sc": 11.2, "Fe": 15.7, "Rh": 21.9}}, "structure": {"cell": {"a": 5.001, "c": 8.427}, "sites": [["Sc", "4f", "1/3", "2/3", 0.0626], ["Fe", "6h", 0.8291, 0.6582, 0.25], ["Rh", "2a", 0, 0, 0]], "relaxed_in": "r²SCAN", "starting_structure": "a calculated one from the Alexandria database"}, "ground_state": {"method": "r²SCAN", "program": "our DFT code", "energy_above_hull_meV_per_atom": 78, "magnetic_order": "ferrimagnetic"}, "run_times": {"this_property": ["Our DFT code, r²SCAN single point with Bader charges (12 atoms, 600 k-points, spin-polarised): 31 s on 16 vCPUs (Intel Xeon)."]}}